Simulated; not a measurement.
{"formula": "In4Bi3", "space_group": "R-3", "property": "electric field gradients and quadrupole couplings", "method": {"name": "r²SCAN+rVV10", "program": "dft", "known_error": "In our tests on 74 crystals, 83 quadrupole couplings of various elements lay typically 10% from the measured ones, and within 25% four times in five, though small ones can be far off."}, "notes": ["The gradients are for atoms at rest. Vzz is the tensor's principal value of largest size. A coupling is the size of eQVzz/h, for the isotope's tabulated quadrupole moment Q (Stone, IAEA, INDC(NDS)-0833, 2021, and for Bi arXiv:2503.19488). A site's number counts its element's sites in the structure's order. The gradients are calculated with harder PAW data than usual, which can change the gradients at elements other than Bi by about a tenth.", "Spin–orbit coupling is left out, which can move the gradients at and beside In and Bi. In our tests it moved some heavy elements' by next to nothing, and Bi's in Bi₂Se₃ by over half."], "caution": "Some of these results are doubtful; see the notes after them.", "structure": {"cell": {"a": 12.979, "c": 8.515}, "sites": [["In", "3a", 0, 0, 0], ["In", "3b", 0, 0, 0.5], ["In", "18f", 0.08, 0.3149, 0.1384], ["Bi", "18f", 0.028, 0.1963, 0.7505]], "relaxed_in": "r²SCAN+rVV10", "starting_structure": "a calculated one from the Alexandria database"}, "values": {"sites": {"In1": {"Vzz_1e21_V_per_m2": -3.29, "asymmetry": 0.0, "isotope": "115In", "quadrupole_coupling_size_MHz": 61.4, "highest_NQR_line_MHz": 10.2}, "In2": {"Vzz_1e21_V_per_m2": -5.56, "asymmetry": 0.0, "isotope": "115In", "quadrupole_coupling_size_MHz": 104, "highest_NQR_line_MHz": 17.3}, "In3": {"Vzz_1e21_V_per_m2": -7.76, "asymmetry": 0.23, "isotope": "115In", "quadrupole_coupling_size_MHz": 145, "highest_NQR_line_MHz": 24.0}, "Bi": {"Vzz_1e21_V_per_m2": -16.4, "asymmetry": 0.24, "Vzz_axis": "at 81° to its shortest bond (to In)", "isotope": "209Bi", "quadrupole_coupling_size_MHz": 167, "highest_NQR_line_MHz": 27.8}}}, "ground_state": {"method": "r²SCAN+rVV10", "program": "dft", "energy_above_hull_meV_per_atom": 63, "magnetic_order": "none"}, "notes_on_the_results": {"notes": ["At Bi, a coarser mesh of k-points changes the gradient by 6%.", "By Löwdin's projections, Bi's p orbital along the axis of Vzz holds 1.11 electrons, and the two across it 1.04 each on average. These counts move charge from anions to cations, so they compare only between sites with like neighbours, and to about 0.03 electron. In our tests an imbalance of under 0.2 electron followed the gradient poorly.", "At In1, In2 and In3, a coarser mesh of k-points may change the gradient by up to a quarter, or by 0.04 × 10²¹ V/m² where it is small.", "The remaining notes are on the crystal's structure and ground state.", "The crystal's relaxation moved far from the starting structure."]}, "run_times": {"this_property": ["r²SCAN+rVV10 single point with electric field gradients, 2 runs (14 atoms, 800 eV cutoff): 60 s (6×6×6 k-mesh) and 1.8 min (8×8×8 k-mesh) on 16 vCPUs (Intel Xeon).", "r²SCAN+rVV10 single point (14 atoms, 6×6×6 k-mesh): 15 s on 16 vCPUs (AMD EPYC).", "Together these used 49 vCPU-minutes."]}}